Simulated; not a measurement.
{"formula": "TlGeBrF6", "space_group": "P1", "property": "band gap", "method": {"name": "HSE06, without phonons or spin–orbit coupling, but for the values that name the coupling", "program": "dft", "known_error": "In our tests on 31 oxides and halides of Zn, Cd, Ga, In, Ge, Sn or Sb, HSE06's gap was nearly always narrower than the measured one, by 0.55 eV on average."}, "notes": ["HSE06's band edges were sought on its k-mesh, at points where the ground state's bands lie at or near their edges, and where its own levels pointed to a narrower gap. So a place that symmetry doesn't fix is usually taken from those bands, and is only rough.", "The change that spin–orbit coupling makes to the gap is from HSE06 made self-consistent with it.", "Coordinates of k are in the reciprocal axes of the conventional cell."], "values": {"band_gap_eV": 2.16, "gap_type": "indirect", "valence_top_at": "near k = (0.42, −0.43, 0.16)", "conduction_bottom_at": "Γ", "least_direct_gap_eV": 2.22, "least_direct_gap_at": "Γ", "band_gap_with_spin_orbit_eV": 2.12, "least_direct_gap_with_spin_orbit_eV": 2.21}, "structure": {"cell": {"a": 4.719, "b": 5.336, "c": 5.629, "alpha": 96.61, "beta": 90.49, "gamma": 100.69}, "sites": [["Tl", "1a", 0, 0, 0], ["Ge", "1a", 0.9475, 0.4363, 0.6463], ["Br", "1a", 0.4732, 0.9188, 0.2042], ["F", "1a", 0.0776, 0.3085, 0.369], ["F", "1a", 0.1602, 0.756, 0.6531], ["F", "1a", 0.2347, 0.3317, 0.8128], ["F", "1a", 0.658, 0.5201, 0.5049], ["F", "1a", 0.7468, 0.116, 0.701], ["F", "1a", 0.8359, 0.5542, 0.9456]], "relaxed_in": "r²SCAN", "starting_structure": "a calculated one from the Alexandria database"}, "ground_state": {"method": "r²SCAN", "program": "dft", "energy_above_hull_meV_per_atom": 49, "band_gap_eV": 1.33, "band_gap_with_spin_orbit_eV": 1.32, "magnetic_order": "none"}, "run_times": {"this_property": ["HSE06 single point with band energies, 2 runs (9 atoms): 11 s (30 k-points, bands at 1 k-point) and 30 s (120 k-points, bands at 5 k-points) on 16 vCPUs (Intel Xeon).", "HSE06+SOC single point with band energies (9 atoms, 30 k-points, bands at 1 k-point): 77 s on 16 vCPUs (Intel Xeon).", "Together these used 31 vCPU-minutes."]}}